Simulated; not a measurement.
{"formula": "PbMnO3", "space_group": "P2/c", "property": "Bader charges", "method": {"name": "r²SCAN+U+rVV10 (U = 1.7 eV on Mn), with Bader's analysis of the density", "program": "our DFT code", "known_error": "In our tests on over 100 crystals, our DFT code's and VASP's mean charges of an element differed by 0.01 e in the median, and by about 0.3 e at most, in perchlorates, where our DFT code's match a calculation with all the electrons."}, "notes": ["Sites are numbered by element in the order of the structure's list, and are given only where an element's atoms differ by 0.05 e or more.", "A Bader charge is not an oxidation state: in a salt it's usually smaller, and in an alloy it also counts how the atoms share the space.", "Our own script averages the atoms' charges, and gives any maximum of the density on a bond between two like atoms of a non-metal or metalloid to those atoms.", "Electrons between the atoms, as in an electride, count as an atom's unless the density has a maximum there.", "The values leave out spin–orbit coupling.", "The remaining notes are on the crystal's structure and ground state.", "r²SCAN+U+rVV10 can choose the wrong magnetic order, or give one to a crystal that really has none."], "caution": "The crystal's structure or ground state is in some doubt; see the notes after the results.", "values": {"mean_charges_e": {"Pb": 1.35, "Mn": 1.96, "O": -1.1}, "charges_of_unlike_sites_e": {"O1": -1.04, "O2": -1.06, "O3": -1.21}, "mean_basin_volumes_Å3": {"Pb": 23.7, "Mn": 6.8, "O": 13.4}}, "structure": {"cell": {"a": 10.066, "b": 5.712, "c": 4.949, "beta": 96.42}, "sites": [["Pb", "4g", 0.3704, 0.2193, 0.4768], ["Mn", "2e", 0, 0.1259, 0.25], ["Mn", "2e", 0, 0.6238, 0.25], ["O", "4g", 0.0971, 0.3773, 0.1053], ["O", "4g", 0.0973, 0.1252, 0.6048], ["O", "4g", 0.4023, 0.1783, 0.9686]], "relaxed_in": "r²SCAN+U+rVV10 (U = 1.7 eV on Mn)", "starting_structure": "a calculated one from the Materials Project"}, "ground_state": {"method": "r²SCAN+U+rVV10", "program": "our DFT code", "energy_above_hull_meV_per_atom": 132, "magnetic_order": "ferromagnetic", "kind_of_order_is_decided_in_this_method": false}, "notes_on_the_results": {"notes": ["The remaining notes are on the crystal's structure and ground state.", "The crystal lies 132 meV per atom above another structure of this formula, one from Alexandria in space group R-3.", "The magnetic order is undecided, since the lowest states are too close to rank with confidence.", "The crystal comes out as a metal with its U, which suits insulators: a U favours moments, and an order of charges or orbitals that would open a gap can be missed."]}, "run_times": {"this_property": ["Our DFT code, r²SCAN+U+rVV10 single point with Bader charges (20 atoms, 384 k-points, spin-polarised): 2.9 min on 16 vCPUs (Intel Xeon)."]}}